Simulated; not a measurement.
{"formula": "Ba2HfTiO6", "space_group": "P4mm", "property": "band gap", "method": {"name": "HSE06, without phonons or spin–orbit coupling, but for the values that name the coupling", "program": "dft"}, "notes": ["The change that spin–orbit coupling makes to the gap is from HSE06 made self-consistent with it."], "structure": {"cell": {"a": 5.75, "c": 4.173}, "sites": [["Ba", "2c", 0.5, 0, 0], ["Hf", "1a", 0, 0, 0.4912], ["Ti", "1b", 0.5, 0.5, 0.529], ["O", "1a", 0, 0, 0.9874], ["O", "1b", 0.5, 0.5, 0.9613], ["O", "4d", 0.257, 0.257, 0.4826]], "relaxed_in": "r²SCAN", "starting_structure": "a calculated one, made by putting other elements into a structure from the Materials Project or the Crystallography Open Database and relaxing it with the learned potential PET-OMat"}, "values": {"band_gap_eV": 4.05, "gap_type": "indirect", "valence_top_at": "Z", "conduction_bottom_at": "Γ", "least_direct_gap_eV": 4.1, "least_direct_gap_at": "Γ", "band_gap_with_spin_orbit_eV": 4.05, "least_direct_gap_with_spin_orbit_eV": 4.09}, "measured": ["Measured on BaHf0.5Ti0.5O3 (alloy, amorphous): optical gap 4.6 eV (film, spectroscopic ellipsometry).", "Measured on BaHf0.5Ti0.5O3 (alloy, amorphous): optical gap 4.6 eV (film, direct allowed transition fit, spectroscopic ellipsometry)."], "ground_state": {"method": "r²SCAN", "program": "dft", "energy_above_hull_meV_per_atom": 2, "band_gap_eV": 2.94, "band_gap_with_spin_orbit_eV": 2.94, "magnetic_order": "none"}, "notes_on_the_results": {"on_the_method": {"known_error": "In our tests on 35 oxides of early transition metals to which it gave over 4 eV, HSE06's gap was always wider than the measured one, mostly an edge of absorption, by 1.0 eV on average."}}, "run_times": {"this_property": ["HSE06 single point with band energies (10 atoms, 64 k-points, bands at 1 k-point): 14 s on 16 vCPUs (AMD EPYC).", "HSE06 single point (10 atoms, 36 k-points): 8 s on 16 vCPUs (AMD EPYC).", "HSE06+SOC single point (10 atoms, 36 k-points): 39 s on 16 vCPUs (AMD EPYC).", "Together these used 16 vCPU-minutes."]}}